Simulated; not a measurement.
{"material": "amorphous Zr₀.₆Tm₀.₄O₁.₈ on InP", "family": "amorphous insulators on silicon, germanium and other cubic channels", "design": {"channel": "InP", "host": "Zr", "guest": "Tm", "share": 0.4, "nitrogen": 0}, "what": "one periodic stack of amorphous Zr₀.₆Tm₀.₄O₁.₈ and InP(001), with two interfaces", "formula": "In48Tm20Zr30O102P40", "method": "A stack is periodic, with two abrupt interfaces on InP(001), and has no native oxide, interlayer, hydrogen or fixed charge. Both of the channel's faces end in In. The insulator has just enough extra anions to take the electrons of the faces' cut bonds. The insulator was melted and quenched between the faces by the learned potential PET-MAD, with every mass set to 25 u, under restraints that keep the channel whole, its back bonds free of anions, the anions apart and the film unpolarised. Then r²SCAN relaxed it for up to about eight steps at one k-point, with the channel's inner planes held, and lined up the two sides by the potentials at their atoms. The insulator's edges are medians over 6 cells of the glass alone, which PET-MAD quenched and r²SCAN relaxed. They are from PBE0 with 1/ε∞ of exact exchange, in one snapshot of PET-MAD's zero-point and 300 K vibrations. The channel's edges are HSE06's at r²SCAN's lattice, with the valence edge raised as spin–orbit coupling raises r²SCAN's. The code is our DFT code, but for the channel's lattice and spin–orbit shift and the glass's ε∞, which are VASP's.", "check_against_measurements": {"summary": "This method failed its check, against internal photoemission from one group on 12 channels and photoemission from seven groups on silicon. Between channels, a change in the insulator's conduction edge over the channel's valence edge was 0.68 eV off (root mean square), where 0.5 was allowed and predicting no change gives 0.70. A change of insulator was 0.69 eV off for electrons, against 0.64, and 0.87 for holes, against 0.92. Without silica, both were about twice as far off as predicting no change. Against internal photoemission, the conduction edges of insulators other than silica lay 0.5 eV too low on silicon, on average, and 0.5 eV too high on germanium. Barriers for holes were 0.7 eV too high on average, and Al₂O₃'s and HfO₂'s on silicon 0.9 to 2.3 eV too high. Nine of the alloy channels weren't compared, SiGe among them. The channel's gap, which the barrier for electrons subtracts, is unchecked, as are the density, the permittivity and the bonds.", "properties": {}}, "known_limit": "Where our DFT code holds a lanthanide's 4f shell in the core, it uses pslibrary's PAW files with an added f projector. That projector was set by agreement with VASP, so a repeat in VASP isn't wholly independent.", "caveats": ["The potential feels no long-range field, and it sets where the ions near the interface end up, and so the interface's dipole. Melting eight pairs again in r²SCAN moved their mean barriers by up to 0.7 eV, and the standard errors leave that out.", "A stack has a gap if r²SCAN gives it over 0.3 eV at its one k-point. The others are averaged in, and the mean is unsound if they are the majority.", "The learned potential treated Tm as Lu. DFT has Tm with its 4f shell in the core, so the edges leave out any 4f levels.", "By our own rule, a cell is partly crystallised if its cations' strongest Bragg peak is over half a perfect crystal's. Glassy ones have 0.15 to 0.4 of it, and some lie between.", "The hybrid's gaps of these glasses can miss those of real films by about 2 eV either way. Silica's is 9.9 eV against a measured 8.9 (Afanas'ev and Stesmans, 2000)."], "this_stack": {"electron_barrier_ev": 2.07, "hole_barrier_ev": 2.538, "r2scan_gap_at_one_k_point_ev": 1.478}, "mean_of_all_stacks": {"electron_barrier_ev": 2.304, "hole_barrier_ev": 2.303, "percent_with_a_gap": 100.0}, "partly_crystallised": false, "strongest_bragg_peak_of_the_cations": 0.207, "mean_atom_of_the_channel_faces": {"bonds_to_insulator_anions": 2.312, "bonds_to_insulator_cations": 0.188, "bonds_along_the_face": 0.0, "share_with_under_four_bonds": 0.0}, "largest_force_left_ev_angstrom": 0.361, "quench_ps": 13.8, "structure_from_learned_potential": {"lattice_angstrom": [[11.81, 0.0, 0.0], [0.0, 11.81, 0.0], [0.0, 0.0, 31.426]], "sites_fractional": [["In", 0.0021, 0.9802, 0.4787], ["In", 0.2263, 0.2205, 0.4632], ["In", 0.9735, 0.4609, 0.4685], ["In", 0.2501, 0.7368, 0.4745], ["In", 0.5199, 0.0369, 0.4723], ["In", 0.7512, 0.235, 0.4778], ["In", 0.5476, 0.5149, 0.4681], ["In", 0.7466, 0.7654, 0.4748], ["P", 0.1196, 0.3687, 0.4214], ["P", 0.3762, 0.1228, 0.4193], ["P", 0.1271, 0.8644, 0.4268], ["P", 0.3861, 0.6218, 0.4279], ["P", 0.6414, 0.3707, 0.4211], ["P", 0.879, 0.1151, 0.4281], ["P", 0.6188, 0.8821, 0.4251], ["P", 0.8743, 0.6276, 0.4289], ["In", 0.9913, 0.2419, 0.376], ["In", 0.2467, 0.9939, 0.3766], ["In", 0.9987, 0.7465, 0.3779], ["In", 0.2537, 0.502, 0.3778], ["In", 0.5034, 0.2558, 0.3761], ["In", 0.7507, 0.0004, 0.3775], ["In", 0.4997, 0.7523, 0.3772], ["In", 0.7545, 0.5048, 0.3761], ["P", 0.125, 0.125, 0.3288], ["P", 0.375, 0.375, 0.3288], ["P", 0.125, 0.625, 0.3288], ["P", 0.375, 0.875, 0.3288], ["P", 0.625, 0.125, 0.3288], ["P", 0.875, 0.375, 0.3288], ["P", 0.625, 0.625, 0.3288], ["P", 0.875, 0.875, 0.3288], ["In", 0.0, 0.0, 0.2818], ["In", 0.25, 0.25, 0.2818], ["In", 0.0, 0.5, 0.2818], ["In", 0.25, 0.75, 0.2818], ["In", 0.5, 0.0, 0.2818], ["In", 0.75, 0.25, 0.2818], ["In", 0.5, 0.5, 0.2818], ["In", 0.75, 0.75, 0.2818], ["P", 0.125, 0.375, 0.2349], ["P", 0.375, 0.125, 0.2349], ["P", 0.125, 0.875, 0.2349], ["P", 0.375, 0.625, 0.2349], ["P", 0.625, 0.375, 0.2349], ["P", 0.875, 0.125, 0.2349], ["P", 0.625, 0.875, 0.2349], ["P", 0.875, 0.625, 0.2349], ["In", 0.0, 0.25, 0.1879], ["In", 0.25, 0.0, 0.1879], ["In", 0.0, 0.75, 0.1879], ["In", 0.25, 0.5, 0.1879], ["In", 0.5, 0.25, 0.1879], ["In", 0.75, 0.0, 0.1879], ["In", 0.5, 0.75, 0.1879], ["In", 0.75, 0.5, 0.1879], ["P", 0.125, 0.125, 0.1409], ["P", 0.375, 0.375, 0.1409], ["P", 0.125, 0.625, 0.1409], ["P", 0.375, 0.875, 0.1409], ["P", 0.625, 0.125, 0.1409], ["P", 0.875, 0.375, 0.1409], ["P", 0.625, 0.625, 0.1409], ["P", 0.875, 0.875, 0.1409], ["In", 0.0078, 0.9994, 0.0933], ["In", 0.2469, 0.2555, 0.0925], ["In", 0.0014, 0.4975, 0.0948], ["In", 0.2479, 0.7556, 0.0936], ["In", 0.5013, 0.0007, 0.0933], ["In", 0.7538, 0.2463, 0.0956], ["In", 0.4956, 0.5032, 0.0936], ["In", 0.7478, 0.7503, 0.0937], ["P", 0.113, 0.3722, 0.0441], ["P", 0.3948, 0.1459, 0.0467], ["P", 0.143, 0.8935, 0.0419], ["P", 0.3687, 0.63, 0.0468], ["P", 0.6286, 0.3735, 0.052], ["P", 0.8831, 0.1274, 0.0484], ["P", 0.6198, 0.8699, 0.0451], ["P", 0.8848, 0.6322, 0.0488], ["In", 0.9667, 0.2633, 0.9941], ["In", 0.2895, 0.0175, 0.9979], ["In", 0.0055, 0.7639, 0.0027], ["In", 0.2201, 0.5265, 0.004], ["In", 0.5434, 0.2434, 0.9962], ["In", 0.7631, 0.991, 0.0066], ["In", 0.4841, 0.7599, 0.9954], ["In", 0.7513, 0.505, 0.0098], ["O", 0.1285, 0.4595, 0.8687], ["O", 0.906, 0.6242, 0.7636], ["O", 0.8251, 0.1193, 0.8527], ["O", 0.64, 0.6432, 0.5061], ["Tm", 0.5878, 0.5631, 0.5645], ["Tm", 0.5123, 0.2983, 0.8757], ["Tm", 0.7438, 0.5424, 0.7542], ["Zr", 0.6589, 0.8648, 0.7402], ["O", 0.17, 0.7619, 0.6055], ["O", 0.5383, 0.1348, 0.9066], ["O", 0.6198, 0.9704, 0.5257], ["O", 0.3029, 0.8302, 0.5287], ["O", 0.33, 0.3341, 0.8665], ["O", 0.478, 0.0574, 0.7573], ["O", 0.1602, 0.1439, 0.6995], ["Tm", 0.4632, 0.2639, 0.5376], ["O", 0.8826, 0.8759, 0.9798], ["Zr", 0.9022, 0.7428, 0.8124], ["O", 0.8254, 0.8248, 0.596], ["O", 0.0506, 0.9943, 0.8852], ["O", 0.3475, 0.3523, 0.7005], ["Zr", 0.2224, 0.2977, 0.9187], ["O", 0.1502, 0.507, 0.787], ["O", 0.1777, 0.2819, 0.768], ["Zr", 0.679, 0.4771, 0.6545], ["O", 0.3483, 0.7454, 0.6524], ["O", 0.2243, 0.6752, 0.874], ["O", 0.2787, 0.8993, 0.897], ["Zr", 0.2634, 0.2038, 0.8197], ["O", 0.8071, 0.1587, 0.7696], ["O", 0.0623, 0.3801, 0.7075], ["O", 0.7467, 0.4772, 0.5866], ["O", 0.8272, 0.5708, 0.6845], ["O", 0.3698, 0.501, 0.7647], ["Zr", 0.1769, 0.7324, 0.6721], ["O", 0.7129, 0.9514, 0.9103], ["O", 0.668, 0.6486, 0.6261], ["Tm", 0.1888, 0.3038, 0.573], ["Zr", 0.6483, 0.5693, 0.8515], ["O", 0.674, 0.1318, 0.9773], ["O", 0.9417, 0.53, 0.9204], ["O", 0.5021, 0.3578, 0.9466], ["O", 0.0076, 0.1351, 0.8099], ["O", 0.9324, 0.3251, 0.8646], ["Zr", 0.3929, 0.9175, 0.6681], ["Zr", 0.9948, 0.1566, 0.8814], ["Zr", 0.5155, 0.0016, 0.5746], ["O", 0.5147, 0.8297, 0.7753], ["O", 0.4847, 0.9083, 0.8659], ["Tm", 0.4846, 0.6539, 0.7661], ["O", 0.0388, 0.4114, 0.5341], ["Zr", 0.3545, 0.7623, 0.5855], ["O", 0.9942, 0.9764, 0.64], ["Zr", 0.0079, 0.4673, 0.8222], ["O", 0.3557, 0.9425, 0.6047], ["O", 0.7939, 0.4678, 0.8324], ["O", 0.9937, 0.6268, 0.8447], ["Zr", 0.6675, 0.8262, 0.6313], ["O", 0.0307, 0.7749, 0.9067], ["O", 0.2325, 0.4512, 0.9451], ["O", 0.5254, 0.819, 0.5912], ["Zr", 0.1455, 0.8502, 0.863], ["Tm", 0.2906, 0.522, 0.8341], ["Tm", 0.1394, 0.9209, 0.7576], ["O", 0.3981, 0.2715, 0.7864], ["Zr", 0.084, 0.1231, 0.6436], ["O", 0.1133, 0.6446, 0.9739], ["O", 0.4141, 0.6562, 0.8266], ["O", 0.5243, 0.4311, 0.5266], ["O", 0.6969, 0.0291, 0.7115], ["Zr", 0.0032, 0.8336, 0.5928], ["O", 0.6725, 0.9874, 0.6091], ["O", 0.0262, 0.8715, 0.81], ["Zr", 0.0246, 0.209, 0.7476], ["Tm", 0.864, 0.0175, 0.6894], ["O", 0.9812, 0.0246, 0.7418], ["O", 0.1407, 0.0923, 0.4956], ["O", 0.7828, 0.3457, 0.661], ["O", 0.0698, 0.7699, 0.7237], ["O", 0.5322, 0.167, 0.5913], ["Zr", 0.8002, 0.2778, 0.8189], ["O", 0.2504, 0.8858, 0.7017], ["O", 0.2244, 0.5705, 0.6868], ["O", 0.8309, 0.3682, 0.9724], ["O", 0.2903, 0.2857, 0.5191], ["O", 0.298, 0.1422, 0.943], ["O", 0.7345, 0.7003, 0.8229], ["O", 0.1974, 0.4793, 0.5982], ["Zr", 0.8755, 0.0079, 0.7995], ["Zr", 0.9056, 0.7239, 0.7083], ["Zr", 0.5311, 0.5312, 0.9377], ["O", 0.9703, 0.6796, 0.5635], ["Zr", 0.2155, 0.4403, 0.7311], ["O", 0.5871, 0.7023, 0.8873], ["O", 0.6968, 0.5156, 0.9135], ["O", 0.4186, 0.9228, 0.9667], ["Tm", 0.8711, 0.3473, 0.5612], ["O", 0.8345, 0.3847, 0.4975], ["O", 0.5883, 0.5176, 0.7921], ["Zr", 0.5023, 0.3807, 0.7549], ["O", 0.6303, 0.2854, 0.7959], ["O", 0.5459, 0.2472, 0.7144], ["Zr", 0.4032, 0.0224, 0.908], ["O", 0.2534, 0.0666, 0.7776], ["O", 0.0546, 0.9343, 0.5478], ["O", 0.2478, 0.8549, 0.8088], ["O", 0.5049, 0.4814, 0.874], ["O", 0.8173, 0.1758, 0.5429], ["Tm", 0.7808, 0.9993, 0.5517], ["O", 0.9301, 0.3482, 0.779], ["O", 0.3479, 0.3163, 0.6061], ["O", 0.9929, 0.7164, 0.651], ["O", 0.6855, 0.9776, 0.7955], ["O", 0.0602, 0.2534, 0.9384], ["O", 0.1532, 0.213, 0.868], ["Zr", 0.6269, 0.134, 0.7538], ["O", 0.4057, 0.0633, 0.5283], ["Tm", 0.3342, 0.1676, 0.727], ["O", 0.8507, 0.8944, 0.5022], ["O", 0.9434, 0.1883, 0.6859], ["O", 0.1914, 0.1247, 0.5953], ["O", 0.5839, 0.1934, 0.4931], ["Tm", 0.8529, 0.6247, 0.6109], ["O", 0.7893, 0.8374, 0.682], ["Zr", 0.8311, 0.4136, 0.9094], ["O", 0.4124, 0.6039, 0.5841], ["O", 0.9613, 0.4797, 0.612], ["O", 0.0212, 0.2671, 0.6131], ["Tm", 0.4758, 0.247, 0.6461], ["Zr", 0.0895, 0.6052, 0.9092], ["Tm", 0.3994, 0.9546, 0.8043], ["O", 0.6097, 0.5978, 0.9889], ["O", 0.843, 0.8484, 0.7595], ["O", 0.8844, 0.1055, 0.9321], ["Tm", 0.2334, 0.0058, 0.5447], ["O", 0.5309, 0.4293, 0.6308], ["O", 0.1691, 0.6172, 0.5106], ["Zr", 0.9495, 0.3673, 0.6601], ["Zr", 0.7147, 0.1199, 0.913], ["Tm", 0.35, 0.4865, 0.6321], ["O", 0.6622, 0.6928, 0.7385], ["O", 0.3676, 0.0963, 0.8509], ["Tm", 0.4001, 0.748, 0.8841], ["O", 0.4008, 0.0889, 0.6714], ["O", 0.608, 0.4739, 0.7135], ["O", 0.4168, 0.6588, 0.9446], ["O", 0.5532, 0.8634, 0.683], ["Zr", 0.0921, 0.5596, 0.5598], ["Tm", 0.6579, 0.856, 0.8543], ["O", 0.7058, 0.2857, 0.8835], ["O", 0.8427, 0.8811, 0.8488], ["Tm", 0.9029, 0.9145, 0.9138]]}, "structure_after_r2scan": {"lattice_angstrom": [[11.81, 0.0, 0.0], [0.0, 11.81, 0.0], [0.0, 0.0, 31.426]], "sites_fractional": [["In", 0.0001, 0.9828, 0.4771], ["In", 0.2268, 0.2229, 0.4629], ["In", 0.988, 0.4753, 0.4691], ["In", 0.2318, 0.729, 0.4735], ["In", 0.5215, 0.0357, 0.4708], ["In", 0.7552, 0.2447, 0.4764], ["In", 0.5482, 0.5205, 0.467], ["In", 0.7475, 0.7668, 0.4725], ["P", 0.1204, 0.3696, 0.4206], ["P", 0.3769, 0.125, 0.4191], ["P", 0.1242, 0.8665, 0.4254], ["P", 0.3809, 0.6223, 0.4285], ["P", 0.6409, 0.375, 0.4204], ["P", 0.8786, 0.1183, 0.4276], ["P", 0.6179, 0.8817, 0.4239], ["P", 0.8747, 0.6292, 0.4276], ["In", 0.9923, 0.243, 0.3761], ["In", 0.2476, 0.9954, 0.377], ["In", 0.9978, 0.7471, 0.3774], ["In", 0.2536, 0.501, 0.3778], ["In", 0.5041, 0.2567, 0.3762], ["In", 0.7513, 0.0009, 0.3777], ["In", 0.4975, 0.7508, 0.3775], ["In", 0.7563, 0.5069, 0.3761], ["P", 0.125, 0.125, 0.3288], ["P", 0.375, 0.375, 0.3288], ["P", 0.125, 0.625, 0.3288], ["P", 0.375, 0.875, 0.3288], ["P", 0.625, 0.125, 0.3288], ["P", 0.875, 0.375, 0.3288], ["P", 0.625, 0.625, 0.3288], ["P", 0.875, 0.875, 0.3288], ["In", 0.0, 0.0, 0.2818], ["In", 0.25, 0.25, 0.2818], ["In", 0.0, 0.5, 0.2818], ["In", 0.25, 0.75, 0.2818], ["In", 0.5, 0.0, 0.2818], ["In", 0.75, 0.25, 0.2818], ["In", 0.5, 0.5, 0.2818], ["In", 0.75, 0.75, 0.2818], ["P", 0.125, 0.375, 0.2349], ["P", 0.375, 0.125, 0.2349], ["P", 0.125, 0.875, 0.2349], ["P", 0.375, 0.625, 0.2349], ["P", 0.625, 0.375, 0.2349], ["P", 0.875, 0.125, 0.2349], ["P", 0.625, 0.875, 0.2349], ["P", 0.875, 0.625, 0.2349], ["In", 0.0, 0.25, 0.1879], ["In", 0.25, 0.0, 0.1879], ["In", 0.0, 0.75, 0.1879], ["In", 0.25, 0.5, 0.1879], ["In", 0.5, 0.25, 0.1879], ["In", 0.75, 0.0, 0.1879], ["In", 0.5, 0.75, 0.1879], ["In", 0.75, 0.5, 0.1879], ["P", 0.125, 0.125, 0.1409], ["P", 0.375, 0.375, 0.1409], ["P", 0.125, 0.625, 0.1409], ["P", 0.375, 0.875, 0.1409], ["P", 0.625, 0.125, 0.1409], ["P", 0.875, 0.375, 0.1409], ["P", 0.625, 0.625, 0.1409], ["P", 0.875, 0.875, 0.1409], ["In", 0.0077, 0.9995, 0.0921], ["In", 0.2434, 0.2568, 0.0914], ["In", 0.0003, 0.4974, 0.0928], ["In", 0.2474, 0.7546, 0.0939], ["In", 0.5014, 0.9972, 0.0938], ["In", 0.7584, 0.2424, 0.0963], ["In", 0.4968, 0.5006, 0.0947], ["In", 0.7473, 0.7497, 0.093], ["P", 0.1096, 0.3716, 0.0407], ["P", 0.3871, 0.1329, 0.0468], ["P", 0.1405, 0.8866, 0.0398], ["P", 0.3657, 0.6237, 0.0484], ["P", 0.629, 0.3671, 0.0543], ["P", 0.8798, 0.1244, 0.0457], ["P", 0.6145, 0.864, 0.0428], ["P", 0.8751, 0.6263, 0.0452], ["In", 0.9457, 0.2527, 0.985], ["In", 0.2918, 0.003, 0.9947], ["In", 0.9982, 0.7601, 0.0012], ["In", 0.2234, 0.5242, 0.0007], ["In", 0.5399, 0.2311, 0.0026], ["In", 0.7564, 0.9878, 0.005], ["In", 0.4968, 0.7272, 0.996], ["In", 0.7383, 0.4953, 0.0063], ["O", 0.1277, 0.4759, 0.8742], ["O", 0.8951, 0.6345, 0.7615], ["O", 0.8272, 0.1261, 0.8511], ["O", 0.6381, 0.6479, 0.5039], ["Tm", 0.588, 0.5702, 0.5638], ["Tm", 0.5028, 0.2863, 0.855], ["Tm", 0.7324, 0.5527, 0.7635], ["Zr", 0.6548, 0.8714, 0.7397], ["O", 0.1678, 0.7915, 0.6071], ["O", 0.5399, 0.1435, 0.8983], ["O", 0.6201, 0.9789, 0.5252], ["O", 0.2836, 0.8202, 0.5286], ["O", 0.3127, 0.3398, 0.8641], ["O", 0.4714, 0.0649, 0.7563], ["O", 0.1573, 0.1431, 0.6984], ["Tm", 0.4675, 0.266, 0.5319], ["O", 0.879, 0.8774, 0.9775], ["Zr", 0.8893, 0.7508, 0.8111], ["O", 0.8201, 0.8319, 0.5943], ["O", 0.035, 0.0026, 0.8798], ["O", 0.3503, 0.3665, 0.7047], ["Zr", 0.2303, 0.2949, 0.9209], ["O", 0.1478, 0.497, 0.7918], ["O", 0.1829, 0.2851, 0.763], ["Zr", 0.6824, 0.486, 0.6558], ["O", 0.3449, 0.7469, 0.6511], ["O", 0.22, 0.6928, 0.8757], ["O", 0.2668, 0.9303, 0.8857], ["Zr", 0.2496, 0.2139, 0.8185], ["O", 0.8074, 0.1688, 0.7663], ["O", 0.0609, 0.3889, 0.7064], ["O", 0.7476, 0.4903, 0.5839], ["O", 0.8368, 0.5712, 0.6791], ["O", 0.3615, 0.5227, 0.7636], ["Zr", 0.1714, 0.7406, 0.6713], ["O", 0.7125, 0.9702, 0.9082], ["O", 0.6668, 0.6569, 0.6263], ["Tm", 0.1896, 0.3146, 0.5734], ["Zr", 0.5951, 0.5999, 0.8563], ["O", 0.6678, 0.1285, 0.9761], ["O", 0.9223, 0.5463, 0.9008], ["O", 0.5133, 0.3344, 0.9517], ["O", 0.0122, 0.1495, 0.8081], ["O", 0.9287, 0.3319, 0.8649], ["Zr", 0.3888, 0.927, 0.6674], ["Zr", 0.9963, 0.1689, 0.8805], ["Zr", 0.5148, 0.0101, 0.5741], ["O", 0.516, 0.8443, 0.7793], ["O", 0.4773, 0.9248, 0.8643], ["Tm", 0.4726, 0.6719, 0.769], ["O", 0.0431, 0.4069, 0.5348], ["Zr", 0.3541, 0.7701, 0.5853], ["O", 0.9828, 0.9922, 0.6375], ["Zr", 0.9976, 0.4764, 0.8271], ["O", 0.3559, 0.9496, 0.6031], ["O", 0.7983, 0.468, 0.8267], ["O", 0.008, 0.6491, 0.8367], ["Zr", 0.6641, 0.834, 0.6308], ["O", 0.0219, 0.7898, 0.905], ["O", 0.3017, 0.4369, 0.9502], ["O", 0.5249, 0.827, 0.5892], ["Zr", 0.1375, 0.8581, 0.8571], ["Tm", 0.2896, 0.5258, 0.84], ["Tm", 0.1327, 0.9331, 0.7541], ["O", 0.399, 0.2908, 0.79], ["Zr", 0.0798, 0.1343, 0.6426], ["O", 0.1035, 0.6321, 0.9698], ["O", 0.4277, 0.6649, 0.8355], ["O", 0.5251, 0.436, 0.5252], ["O", 0.6877, 0.0358, 0.7096], ["Zr", 0.0017, 0.8456, 0.593], ["O", 0.6696, 0.9965, 0.6083], ["O", 0.0158, 0.8839, 0.8064], ["Zr", 0.0212, 0.2205, 0.7457], ["Tm", 0.8572, 0.0323, 0.6885], ["O", 0.9741, 0.0341, 0.7405], ["O", 0.1443, 0.0899, 0.4922], ["O", 0.784, 0.352, 0.6507], ["O", 0.0624, 0.7806, 0.7219], ["O", 0.5226, 0.179, 0.5887], ["Zr", 0.8015, 0.284, 0.8164], ["O", 0.2481, 0.8904, 0.7007], ["O", 0.2163, 0.5773, 0.6859], ["O", 0.8235, 0.3784, 0.9634], ["O", 0.2912, 0.2872, 0.5192], ["O", 0.3017, 0.1481, 0.9443], ["O", 0.7208, 0.6975, 0.8234], ["O", 0.2072, 0.505, 0.5914], ["Zr", 0.8761, 0.0162, 0.7996], ["Zr", 0.9013, 0.7294, 0.7068], ["Zr", 0.4858, 0.4927, 0.9401], ["O", 0.9743, 0.6939, 0.5622], ["Zr", 0.2105, 0.4514, 0.7334], ["O", 0.5773, 0.7374, 0.8909], ["O", 0.6622, 0.5214, 0.9087], ["O", 0.4057, 0.9186, 0.9541], ["Tm", 0.869, 0.3539, 0.5609], ["O", 0.8438, 0.3931, 0.496], ["O", 0.5693, 0.5254, 0.7939], ["Zr", 0.4922, 0.3943, 0.7519], ["O", 0.625, 0.2853, 0.7962], ["O", 0.5354, 0.2521, 0.7144], ["Zr", 0.4014, 0.0414, 0.9042], ["O", 0.249, 0.0744, 0.7774], ["O", 0.0426, 0.9459, 0.546], ["O", 0.2399, 0.8544, 0.803], ["O", 0.4733, 0.4734, 0.8745], ["O", 0.8146, 0.1826, 0.5406], ["Tm", 0.7828, 0.0028, 0.5509], ["O", 0.9392, 0.3549, 0.78], ["O", 0.3339, 0.3323, 0.6136], ["O", 0.9903, 0.7257, 0.6494], ["O", 0.6852, 0.991, 0.7937], ["O", 0.068, 0.2677, 0.9371], ["O", 0.1628, 0.1933, 0.8718], ["Zr", 0.6223, 0.1396, 0.7534], ["O", 0.4044, 0.0603, 0.5258], ["Tm", 0.3324, 0.1762, 0.7269], ["O", 0.8451, 0.9001, 0.4985], ["O", 0.9396, 0.2021, 0.6845], ["O", 0.1837, 0.1314, 0.5928], ["O", 0.5849, 0.1966, 0.4877], ["Tm", 0.8514, 0.6358, 0.6085], ["O", 0.7846, 0.843, 0.6812], ["Zr", 0.8034, 0.4307, 0.9014], ["O", 0.4148, 0.6142, 0.5823], ["O", 0.9659, 0.4924, 0.6075], ["O", 0.0245, 0.2826, 0.6134], ["Tm", 0.4722, 0.259, 0.6454], ["Zr", 0.0736, 0.6258, 0.9055], ["Tm", 0.3886, 0.9651, 0.8044], ["O", 0.5871, 0.5708, 0.9864], ["O", 0.8329, 0.8542, 0.7589], ["O", 0.8851, 0.1287, 0.9328], ["Tm", 0.2289, 0.0081, 0.5442], ["O", 0.5292, 0.4433, 0.6334], ["O", 0.1248, 0.602, 0.4972], ["Zr", 0.9478, 0.3845, 0.6587], ["Zr", 0.7093, 0.1369, 0.9124], ["Tm", 0.3478, 0.5063, 0.6333], ["O", 0.6449, 0.6984, 0.7379], ["O", 0.3785, 0.1234, 0.8457], ["Tm", 0.3896, 0.7731, 0.8939], ["O", 0.3956, 0.0969, 0.6698], ["O", 0.6295, 0.4629, 0.717], ["O", 0.4034, 0.6544, 0.9459], ["O", 0.547, 0.8702, 0.6822], ["Zr", 0.0826, 0.5613, 0.5577], ["Tm", 0.6496, 0.8733, 0.8522], ["O", 0.7006, 0.294, 0.8772], ["O", 0.8346, 0.886, 0.8476], ["Tm", 0.8959, 0.9277, 0.9123]]}, "definitions": "The barrier for holes is the channel's valence edge less the insulator's, and that for electrons is the insulator's conduction edge less the channel's. By our own rule, the glass's valence edge passes over one filled level for every 20 anions, which in oxides usually puts it 0.2 to 0.7 eV under the highest, and with nitrogen can put it further. Its conduction edge passes over up to as many empty levels that are spread over fewer than ten atoms.", "run_times": ["r²SCAN and HSE06 on the channel's crystal in our DFT code (8 atoms): 28 s on 16 vCPUs (AMD EPYC).", "melt, quench and vibrations of the glass with PET-MAD, 6 runs (98 atoms): 2,028 to 2,115 s each on 4 vCPUs (AMD EPYC).", "r²SCAN relaxation of the glass in our DFT code, 6 runs (98 atoms): 185 to 569 s each on 16 vCPUs (AMD EPYC, Intel Xeon).", "levels of the glass in our DFT code, once with HSE06 and twice with dielectric-dependent PBE0, 6 runs (98 atoms): 231 to 616 s each on 16 vCPUs (AMD EPYC, Intel Xeon).", "melt and quench of the insulator on the channel with PET-MAD, 10 runs (240 atoms): 1,136 to 1,668 s each on 16 vCPUs (AMD EPYC).", "r²SCAN relaxation of the stack in our DFT code, 10 runs (240 atoms): 244 to 1,246 s each on 16 vCPUs (AMD EPYC, Intel Xeon)."]}